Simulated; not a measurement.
{"formula": "Ag4Zn5Sn", "space_group": "Immm", "property": "relaxed structure and formation energy", "method": {"name": "r²SCAN", "program": "dft", "known_error": "On alloys and other crystals with few anions or none in our tests, it missed measured formation enthalpies by 0.05 eV per atom and volumes by 1.5% on average. Its competing phases and elements may have used any of our builds. Put on one zero, their energies agreed within 0.13 meV per atom in nine of ten, but about one magnetic run in fifty ended in another state."}, "notes": ["A learned potential took the relaxation's first steps, and DFT finished it. No distortion of lower symmetry was looked for, except any that an order of spins or orbitals brings, so the crystal may be unstable against one.", "The values with spin–orbit coupling rest on a further run, with no atom moved. All the others leave it out.", "The hull is built from a list of measured and predicted phases of these elements, in the same method. Most of those were relaxed by a learned potential and then loosely by DFT, which in a few left the potential's cell as it was.", "In our tests the cohesive energies of 22 transition metals missed by 0.4 eV per atom on average, and a compound carries its elements' errors in proportion.", "The states at the Fermi level are averaged over about 0.1 eV.", "A label such as Ag1 counts that element's sites, in the structure's order.", "The formation energy is relative to fcc Ag, hcp Zn and grey Sn.", "Our list of phases has no other structure of this formula, so none was compared.", "r²SCAN puts grey tin, the reference for Sn, about 0.1 eV per atom too far below white tin, the metal (against the real difference in Mehl et al., arXiv:2010.07168). So a metal's formation energy can be about 0.1 eV too high for each Sn atom, as our fit to measured intermetallics also finds, with a wide scatter. That changes its energy above the hull only where elemental Sn is a competing phase."], "values": {"formation_energy_eV_per_atom": 0.033, "energy_above_hull_meV_per_atom": 79, "cohesive_energy_eV_per_atom": 2.18, "band_gap_eV": 0.0, "states_at_fermi_level_per_eV_per_atom": 0.28, "unenhanced_sommerfeld_coefficient_mJ_per_K2_per_mol_of_atoms": 0.65, "density_g_per_cm3": 8.47, "volume_Å3_per_atom": 17.19, "magnetic_order": "none", "formation_energy_with_spin_orbit_eV_per_atom": 0.033, "band_gap_with_spin_orbit_eV": 0.0, "states_at_fermi_level_with_spin_orbit_per_eV_per_atom": 0.28, "dimensions_of_bonding": 3, "is_polar": false, "nearest_neighbours_Å": {"Zn–Zn": 2.52, "Ag–Zn": 2.71, "Ag–Sn": 2.94}, "neighbours": {"Ag1": "8 Zn (4 at 2.81, 2 at 2.98 and 2 at 3.09 Å), 2 Ag at 2.86 Å and 2 Sn at 2.94 Å", "Ag2": "8 Zn (2 at 2.71 and 6 at 2.79 Å), 2 Ag at 2.86 Å and 1 Sn at 2.94 Å", "Zn1": "4 Zn at 2.52 Å and 8 Ag (4 at 2.79 and 4 at 3.09 Å) [cuboctahedron]", "Zn2": "3 Zn (1 at 2.52 and 2 at 2.53 Å), 6 Ag at 2.71 to 2.98 Å and 1 Sn at 3.02 Å", "Sn": "6 Ag at 2.94 Å and 4 Zn at 3.02 Å"}, "lowest_mixture_of_other_formulas": [{"formula": "Ag6Zn7", "space_group": "R-3m", "share_of_atoms": 0.78, "formation_energy_eV_per_atom": -0.052, "structure_is_from": "Alexandria"}, {"formula": "AgZn2", "space_group": "Fd-3m", "share_of_atoms": 0.12, "formation_energy_eV_per_atom": -0.048, "structure_is_by_analogy": true}, {"formula": "Sn", "share_of_atoms": 0.1}], "energy_above_that_mixture_meV_per_atom": 79}, "structure": {"cell": {"a": 4.273, "b": 8.488, "c": 9.48}, "sites": [["Ag", "4g", 0, 0.2625, 0], ["Ag", "4i", 0, 0, 0.1895], ["Zn", "2b", 0, 0.5, 0.5], ["Zn", "8l", 0, 0.2885, 0.3131], ["Sn", "2c", 0.5, 0.5, 0]], "relaxed_in": "r²SCAN", "before_relaxation": {"source": "a calculated one from the Alexandria database", "space_group": "Immm", "cell": {"a": 4.357, "b": 8.756, "c": 9.368}, "sites": [["Ag", "4g", 0, 0.2649, 0], ["Ag", "4i", 0, 0, 0.1879], ["Zn", "2b", 0, 0.5, 0.5], ["Zn", "8l", 0, 0.2901, 0.3114], ["Sn", "2c", 0.5, 0.5, 0]]}}, "notes_on_the_results": {"notes": ["No lower state came from starting with parallel spins."]}, "run_times": {"relaxation_and_ground_state": ["The learned potential PET-MAD, first guess at the structure, which DFT may not use (10 atoms): 9 s on 4 vCPUs (Intel Xeon).", "r²SCAN single point, 5 runs (10 atoms): from 11 s (72 k-points, spin-polarised) to 25 s (576 k-points) on 4 vCPUs (AMD EPYC), summing to 81 s.", "r²SCAN relaxation, 2 runs (10 atoms, 5 steps): 12 s (288 k-points) and 19 s (576 k-points) on 16 vCPUs (AMD EPYC).", "r²SCAN single point with band energies (10 atoms, 288 k-points, bands at 228 k-points): 15 s on 16 vCPUs (AMD EPYC).", "r²SCAN single point with density of states (10 atoms, 135 k-points, 1,080-point k-mesh for the density of states): 12 s on 16 vCPUs (AMD EPYC).", "r²SCAN+SOC single point with density of states (10 atoms, 135 k-points, 1,080-point k-mesh for the density of states): 30 s on 16 vCPUs (AMD EPYC).", "Together these used 29 vCPU-minutes."]}}